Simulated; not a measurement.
{"formula": "Sr3Ga2", "space_group": "I4/mmm", "property": "magnetic ground state among collinear orders", "method": {"name": "r²SCAN+rVV10", "program": "dft", "known_error": "On metals with no moment on V to Ni or in an f shell in our tests, it told rightly whether a magnet has a net moment or is an antiferromagnet in 4 of 7, gave moments to 7 of 18 that have no magnetic order, and made weak magnets' moments several times too large. Its competing phases and elements may have used any of our builds. Put on one zero, their energies agreed within 0.13 meV per atom in nine of ten, but about one magnetic run in fifty ended in another state."}, "notes": ["The moments are spins alone, and a site's is that within a sphere whose radius is about 0.4 of its atom's shortest bond."], "caution": "Some of these results are doubtful; see the notes after them.", "values": {"magnetic_order": "antiferromagnetic", "kind_of_order_is_decided_in_this_method": true, "net_moment_μB_per_formula_unit": 0.0, "site_moments_μB": {"Ga": [0.24, -0.24]}, "list_of_orders": [{"order": "the ground state's order (spins opposed in all of the Ga–Ga pairs at 3.91 Å)", "energy_meV_per_magnetic_atom": -9.3}, {"order": "no moments", "energy_meV_per_magnetic_atom": 0}]}, "structure": {"cell": {"a": 3.896, "c": 22.191}, "sites": [["Sr", "2a", 0, 0, 0], ["Sr", "4e", 0, 0, 0.1705], ["Ga", "4e", 0, 0, 0.4113]], "relaxed_in": "r²SCAN+rVV10", "starting_structure": "a calculated one from the Alexandria database"}, "ground_state": {"method": "r²SCAN+rVV10", "program": "dft", "energy_above_hull_meV_per_atom": 68}, "notes_on_the_results": {"notes": ["By their coarse meshes of k-points, the list's energies can be several meV off.", "Another structure of this formula, one built by analogy with a form of Eu₃Ga₂, in space group C2/c, lies 48 meV per atom below the crystal.", "Spins are opposed in all of the Ga–Ga pairs at 3.90 Å and in all at 3.94 Å. Only some starts reach its moments, and DFT often gives such a metal moments that the real one lacks, so this one's may not be real.", "This is the lowest state found from nine collinear starts. The list's distances and energies, per Ga, are from rougher runs with fewer k-points, on the structure relaxed from parallel spins. With the two compared states relaxed and with the full k-points, this state lies 9.5 meV per Ga below the state without moments."]}}